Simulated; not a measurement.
{"formula": "In2SiF8", "space_group": "C2/m", "property": "lattice thermal conductivity", "of": {"temperature_K": 300}, "method": {"name": "harmonic phonons by finite displacements in r²SCAN+rVV10", "program": "Our DFT code for the forces and phonopy 4.13 for the interpolation, with our own scripts for the force constants and sums", "known_error": "In our tests of r²SCAN, 11 of 136 crystals with a measured structure had an imaginary mode, and in 7 crystals whose lowest mode was at 20i to 73i cm⁻¹, VASP's lay within 9 cm⁻¹ of it."}, "notes": ["Wavevectors q are in the reciprocal axes of the conventional cell.", "The remaining notes are on the crystal's structure and ground state.", "The gap of a halide in r²SCAN+rVV10 is typically 25 to 35% too narrow, by our tests."], "caution": "Some of these results are doubtful; see the notes after them.", "values": {"conductivity_W_per_m_K": null}, "structure": {"cell": {"a": 10.659, "b": 4.746, "c": 6.274, "beta": 94.14}, "sites": [["In", "4i", 0.1226, 0, 0.48], ["Si", "2a", 0, 0, 0], ["F", "4i", 0.1287, 0, 0.848], ["F", "4i", 0.3122, 0, 0.4648], ["F", "8j", 0.0715, 0.2428, 0.1621]], "relaxed_in": "r²SCAN+rVV10", "starting_structure": "a calculated one from the Alexandria database"}, "ground_state": {"method": "r²SCAN+rVV10", "program": "our DFT code", "energy_above_hull_meV_per_atom": 82, "magnetic_order": "none"}, "notes_on_the_results": {"notes": ["No conductivity was calculated, since the Boltzmann equation needs every phonon to be real.", "There are imaginary modes at 5 of the 6 wavevectors that were calculated. The lowest calculated mode is 115i cm⁻¹ at the zone-boundary point q = (1, 0, 0). It has 60% of its kinetic energy on F and 40% on In, and moves the atoms mostly along b. F moves furthest. So the crystal would distort at 0 K, unless zero-point motion prevents it. Heat can make such a structure stable, which harmonic phonons can't show."]}, "run_times": {"this_property": ["Our DFT code, r²SCAN+rVV10 single point (11 atoms, 192 k-points): 14 s on 4 vCPUs (AMD EPYC).", "Our DFT code, r²SCAN+rVV10 single point, 91 runs: from 6 s (11 atoms, 192 k-points) to 28 s (22 atoms, 96 k-points) on 16 vCPUs, summing to 23 min.", "Our DFT code, r²SCAN DFPT permittivity and Born charges with their ground state (11 atoms, 120 k-points, further k-points of its own for the field's response): 26 s on 16 vCPUs (AMD EPYC).", "phonopy, phonon spectrum and thermal properties from given force constants (11 atoms): 15 s on 4 vCPUs (Intel Xeon).", "phonopy, phonon density of states from given force constants (11 atoms): 7 s on 4 vCPUs (Intel Xeon).", "Together these used 6.2 vCPU-hours."]}}